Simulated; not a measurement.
{"formula": "RbSrYCl6", "space_group": "P-31c", "property": "orbital make-up of the electronic states", "method": {"name": "r²SCAN+rVV10, with Löwdin's projections of the states", "program": "our DFT code", "known_error": "In our tests on 61 crystals, our DFT code and VASP agreed within 0.05 eV on a centre and 1 point on a share nine times in ten, but another choice of orbitals often changes a share by 10 to 60% of itself, and typically moves a centre by 0.1 eV, or by 0.3 for an early metal's d and 0.7 for a metal's p."}, "notes": ["Our DFT code projects the states on free atoms' orbitals, made orthogonal by Löwdin's method, and our own script averages over energy, so counts and shares are approximate.", "A shell's centre is the mean energy of the middle 80% of its filled states, over all its element's atoms, and its marks are the means around their 10% and 90% points. Its count includes its share of the bonds, so a formally empty shell has one too.", "Energies are from the valence-band top, and states are counted down to −17 eV. A shell may have gaps between its marks, so its centre is a mean and needn't be a level. Weight in a distant band can pull a mark far out, and the centre too.", "The shares of the highest filled and the lowest empty state are means over any states that are degenerate with them. Those within 0.3 eV can differ, since a flatter band nearby can outweigh that state.", "The rest of the states lies in shells that aren't named, such as most elements' outer s, or in no orbital, as between the atoms. Most metals' empty p shells aren't projected on, so their neighbours' counts and shares take in part of that weight.", "The empty d shell of Sr is projected on for the shares, and not for the counts.", "The d shells of Sr and Y are wide enough to take in part of the neighbours' states, so their weight in the filled states can be too high.", "These states are calculated without spin–orbit coupling, which would split Rb 4p.", "The remaining notes are on the crystal's structure and ground state.", "The gap of a halide in r²SCAN+rVV10 is typically 25 to 35% too narrow, by our tests."], "values": {"filled_shells": {"Rb 4p": {"electrons_per_atom": 6.0, "centre_eV": -7.95, "lower_mark_eV": -8.0, "upper_mark_eV": -7.9}, "Y 4d": {"electrons_per_atom": 1.6, "centre_eV": null, "lower_mark_eV": null, "upper_mark_eV": -0.9}, "Cl 3p": {"electrons_per_atom": 5.6, "centre_eV": -0.84, "lower_mark_eV": -1.6, "upper_mark_eV": -0.2}}, "shares_within_0.3_eV_of_the_valence_band_top_percent": {"Cl 3p": 98, "Sr 4d": 1, "the rest": 1}, "shares_within_0.3_eV_of_the_conduction_band_bottom_percent": {"Y 4d": 79, "Cl 3p": 10, "Sr 4d": 4, "the rest": 8}, "shares_of_the_highest_filled_state_percent": {"Cl 3p": 99, "the rest": 1}, "shares_of_the_lowest_empty_state_percent": {"Y 4d": 73, "Sr 4d": 9, "Cl 3p": 8, "the rest": 10}}, "structure": {"cell": {"a": 7.32, "c": 13.058}, "sites": [["Rb", "2b", 0, 0, 0], ["Sr", "2c", "1/3", "2/3", 0.25], ["Y", "2d", "2/3", "1/3", 0.25], ["Cl", "12i", 0.0248, 0.385, 0.634]], "relaxed_in": "r²SCAN+rVV10", "starting_structure": "a calculated one from the Alexandria database"}, "ground_state": {"method": "r²SCAN+rVV10", "program": "our DFT code", "energy_above_hull_meV_per_atom": 53, "magnetic_order": "none"}, "notes_on_the_results": {"notes": ["Part of Y 4d lies far down, among the s bands, which pull its lower mark down to −12.9 eV, and can pull its centre too, which comes out at −2.88 eV, so neither is given as a value.", "The highest energy at which Rb 4p holds most of the states is −7.92 eV, and the next band begins 5.90 eV above that."]}, "run_times": {"this_property": ["Our DFT code, r²SCAN+rVV10 single point with density of states, 2 runs (18 atoms, 48 k-points, 405-point k-mesh for the density of states): 17 to 37 s each on 16 vCPUs.", "Of these, the runs added for the analysis of the shells (methods run: r²SCAN+rVV10) used 4.5 vCPU-minutes.", "Of these, the runs added for the analysis of the band edges (methods run: r²SCAN+rVV10) used 9.9 vCPU-minutes.", "A calculation may also rest on runs that weren't added for it."]}}